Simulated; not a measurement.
{"formula": "Rb2CaH4", "space_group": "I4/mmm", "property": "infrared spectrum", "method": {"name": "r²SCAN, from the harmonic vibrations at Γ and the Born charges", "program": "dft", "known_error": "In our tests of r²SCAN on 200 measured infrared and Raman lines of 41 crystals, half of the frequencies were within 1.6% and nine in ten within 7%, soft ones worst, but no intensity was compared with a measurement."}, "notes": ["By symmetry, the optical modes are 2A1g + 2Eg, seen in Raman spectra alone; 3A2u + 4Eu, seen in infrared spectra alone; and B2u, seen in neither.", "Only a few kinds of bond are examined in naming a mode's motion, so it may also stretch others.", "The lines are at their harmonic, transverse frequencies. Stability away from Γ wasn't calculated. Intensities are areas, averaged over directions and for a mole of the formula as it's written. A relative one has the largest as 100, and is null where symmetry forbids the line. Brackets give the direction of the field that is absorbed. Only the main shares of the kinetic energy are given.", "The remaining notes are on the crystal's structure and ground state.", "The gap in r²SCAN is typically 20 to 30% too narrow, by our tests."], "structure": {"cell": {"a": 4.481, "c": 14.778}, "sites": [["Rb", "4e", 0, 0, 0.3524], ["Ca", "2a", 0, 0, 0], ["H", "4c", 0, 0.5, 0], ["H", "4e", 0, 0, 0.1558]], "relaxed_in": "r²SCAN", "starting_structure": "a measured one, of the deuterated compound, from the Crystallography Open Database"}, "values": {"infrared_active_lines": 7, "strongest_line_cm-1": 474, "its_intensity_km_per_mol": 3507, "total_intensity_km_per_mol": 11024, "highest_polar_longitudinal_frequency_cm-1": 1231, "lines": [{"frequency_cm-1": 59, "symmetry": "Eg", "relative_intensity": null, "raman_active": true, "kinetic_energy": "Rb 100%"}, {"frequency_cm-1": 92, "symmetry": "A1g", "relative_intensity": null, "raman_active": true, "kinetic_energy": "Rb 100%"}, {"frequency_cm-1": 116, "symmetry": "Eu (⊥ c)", "relative_intensity": 4, "raman_active": false, "kinetic_energy": "Ca 75%, Rb 20%"}, {"frequency_cm-1": 131, "symmetry": "A2u (∥ c)", "relative_intensity": 2, "raman_active": false, "kinetic_energy": "Ca 75%, Rb 20%"}, {"frequency_cm-1": 391, "symmetry": "Eu (⊥ c)", "relative_intensity": 54, "raman_active": false, "kinetic_energy": "H 99%"}, {"frequency_cm-1": 451, "symmetry": "Eg", "relative_intensity": null, "raman_active": true, "kinetic_energy": "H 100%"}, {"frequency_cm-1": 472, "symmetry": "B2u", "relative_intensity": null, "raman_active": false, "kinetic_energy": "H 100%"}, {"frequency_cm-1": 474, "symmetry": "Eu (⊥ c)", "relative_intensity": 100, "raman_active": false, "kinetic_energy": "H 96%"}, {"frequency_cm-1": 598, "symmetry": "A2u (∥ c)", "relative_intensity": 61, "raman_active": false, "kinetic_energy": "H 94%"}, {"frequency_cm-1": 859, "symmetry": "A2u (∥ c)", "relative_intensity": 37, "raman_active": false, "kinetic_energy": "H 99%", "motion": "stretches Ca–H"}, {"frequency_cm-1": 961, "symmetry": "A1g", "relative_intensity": null, "raman_active": true, "kinetic_energy": "H 100%", "motion": "stretches Ca–H"}, {"frequency_cm-1": 1162, "symmetry": "Eu (⊥ c)", "relative_intensity": 57, "raman_active": false, "kinetic_energy": "H 98%", "motion": "stretches Ca–H"}]}, "ground_state": {"method": "r²SCAN", "program": "dft", "energy_above_hull_meV_per_atom": 4, "magnetic_order": "none"}, "notes_on_the_results": {"notes": ["The Born charges, as means over directions and each element's atoms, are 1.05 for Rb, 1.71 for Ca and −0.95 for H."]}, "run_times": {"this_property": ["r²SCAN DFPT Γ-point phonons, permittivity and Born charges with their ground state (7 atoms, 75 k-points, further k-points of its own for the field's response): 23 s on 4 vCPUs (Intel Xeon)."]}}